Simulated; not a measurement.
{"formula": "SrLaAgSi3", "space_group": "Fmmm", "property": "relaxed structure and formation energy", "method": {"name": "r²SCAN", "program": "dft", "known_error": "On alloys and other crystals with few anions or none in our tests, it missed measured formation enthalpies by 0.05 eV per atom and volumes by 1.5% on average. Its competing phases and elements may have used any of our builds. Put on one zero, their energies agreed within 0.13 meV per atom in nine of ten, but about one magnetic run in fifty ended in another state."}, "notes": ["A learned potential took the relaxation's first steps, and DFT finished it. No distortion of lower symmetry was looked for, except any that an order of spins or orbitals brings, so the crystal may be unstable against one.", "The hull is built from a list of measured and predicted phases of these elements, in the same method. Most of those were relaxed by a learned potential and then loosely by DFT, which in a few left the potential's cell as it was.", "In our tests the cohesive energies of 22 transition metals missed by 0.4 eV per atom on average, and a compound carries its elements' errors in proportion.", "The states at the Fermi level are averaged over about 0.1 eV.", "A label such as Si1 counts that element's sites, in the structure's order.", "Our list of phases has no other structure of this formula, so none was compared."], "values": {"formation_energy_eV_per_atom": -0.637, "energy_above_hull_meV_per_atom": 1, "cohesive_energy_eV_per_atom": 4.4, "band_gap_eV": 0.0, "states_at_fermi_level_per_eV_per_atom": 0.46, "unenhanced_sommerfeld_coefficient_mJ_per_K2_per_mol_of_atoms": 1.09, "density_g_per_cm3": 5.01, "volume_Å3_per_atom": 23.14, "magnetic_order": "none", "dimensions_of_bonding": 3, "is_polar": false, "nearest_neighbours_Å": {"Si–Si": 2.35, "Ag–Si": 2.5, "La–Si": 3.21, "Sr–Ag": 3.31}, "neighbours": {"Sr": "4 Ag at 3.31 Å and 8 Si (4 at 3.35 and 4 at 3.36 Å)", "La": "10 Si (2 at 3.21, 4 at 3.23 and 4 at 3.37 Å) and 2 Ag at 3.38 Å", "Ag": "3 Si (2 at 2.50 and 1 at 2.52 Å), 4 Sr at 3.31 Å and 2 La at 3.38 Å", "Si1": "2 Si at 2.38 Å, 1 Ag at 2.52 Å, 2 La at 3.21 Å and 4 Sr at 3.35 Å", "Si2": "2 Si at 2.35 and 2.38 Å, 1 Ag at 2.50 Å, 4 La (2 at 3.23 and 2 at 3.37 Å) and 2 Sr at 3.36 Å"}, "lowest_mixture_of_other_formulas": [{"formula": "La2AgSi3", "space_group": "Fmmm", "share_of_atoms": 0.5, "formation_energy_eV_per_atom": -0.743, "structure_is_from": "OQMD"}, {"formula": "Sr2AgSi3", "space_group": "Fmmm", "share_of_atoms": 0.5, "formation_energy_eV_per_atom": -0.532, "structure_is_by_analogy": true}], "energy_above_that_mixture_meV_per_atom": 1}, "structure": {"cell": {"a": 8.408, "b": 9.014, "c": 14.655}, "sites": [["Sr", "8f", 0.25, 0.25, 0.25], ["La", "8h", 0, 0.2425, 0], ["Ag", "8i", 0, 0, 0.3319], ["Si", "8i", 0, 0, 0.1602], ["Si", "16n", 0.2459, 0, 0.0801]], "relaxed_in": "r²SCAN", "before_relaxation": {"source": "a calculated one from the Open Quantum Materials Database", "space_group": "Fmmm", "cell": {"a": 8.427, "b": 8.959, "c": 14.712}, "sites": [["Sr", "8f", 0.25, 0.25, 0.25], ["La", "8h", 0, 0.2417, 0], ["Ag", "8i", 0, 0, 0.3323], ["Si", "8i", 0, 0, 0.1598], ["Si", "16n", 0.2453, 0, 0.0799]]}}, "notes_on_the_results": {"notes": ["The formation energy is relative to fcc Sr (ferromagnetic in r²SCAN, unlike the real metal; the moments lower that metal by about 8 meV per Sr atom), double hcp La, fcc Ag and diamond Si.", "The relaxed crystal is itself among the listed phases, one from OQMD.", "No lower state came from starting with parallel or opposed spins."]}, "run_times": {"relaxation_and_ground_state": ["The learned potential PET-MAD, first guess at the structure, which DFT may not use (12 atoms): 13 s on 4 vCPUs (AMD EPYC).", "r²SCAN single point, 7 runs (12 atoms): from 11 s (128 k-points, light settings) to 31 s (128 k-points, spin-polarised, light settings) on 4 vCPUs (AMD EPYC), summing to 2.2 min.", "r²SCAN single point, 5 runs: from 9 s (12 atoms, 360 k-points) to 17 s (24 atoms, 64 k-points, spin-polarised, light settings) on 16 vCPUs (AMD EPYC), summing to 76 s.", "r²SCAN relaxation (12 atoms, 147 k-points, 5 steps): 11 s on 16 vCPUs (AMD EPYC).", "r²SCAN single point with band energies (12 atoms, 189 k-points, bands at 160 k-points): 17 s on 16 vCPUs (AMD EPYC).", "Together these used 38 vCPU-minutes."]}}